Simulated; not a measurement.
{"formula": "CaHBr", "space_group": "P4/nmm", "property": "infrared spectrum", "method": {"name": "r²SCAN+rVV10, from the harmonic vibrations at Γ and the Born charges, with the response to a field in r²SCAN", "program": "dft", "known_error": "In our tests of r²SCAN on 200 measured infrared and Raman lines of 41 crystals, half of the frequencies were within 1.6% and nine in ten within 7%, soft ones worst, but no intensity was compared with a measurement."}, "notes": ["By symmetry, the optical modes are 2A1g + B1g + 3Eg, seen in Raman spectra alone; and 2A2u + 2Eu, seen in infrared spectra alone.", "Only a few kinds of bond are examined in naming a mode's motion, so it may also stretch others.", "The lines are at their harmonic, transverse frequencies. Stability away from Γ wasn't calculated. Intensities are areas, averaged over directions and for a mole of the formula as it's written. A relative one has the largest as 100, and is null where symmetry forbids the line. Brackets give the direction of the field that is absorbed. Only the main shares of the kinetic energy are given.", "The remaining notes are on the crystal's structure and ground state.", "The gap in r²SCAN+rVV10 is typically 20 to 30% too narrow, by our tests."], "structure": {"origin_choice": 2, "cell": {"a": 3.834, "c": 7.868}, "sites": [["Ca", "2c", 0.25, 0.25, 0.1638], ["H", "2a", 0.75, 0.25, 0], ["Br", "2c", 0.25, 0.25, 0.6699]], "relaxed_in": "r²SCAN+rVV10", "starting_structure": "a measured one from the Crystallography Open Database"}, "values": {"infrared_active_lines": 4, "strongest_line_cm-1": 832, "its_intensity_km_per_mol": 1957, "total_intensity_km_per_mol": 3031, "highest_polar_longitudinal_frequency_cm-1": 1136, "lines": [{"frequency_cm-1": 85, "symmetry": "Eg", "relative_intensity": null, "raman_active": true, "kinetic_energy": "Br 90%"}, {"frequency_cm-1": 101, "symmetry": "A1g", "relative_intensity": null, "raman_active": true, "kinetic_energy": "Br 88%"}, {"frequency_cm-1": 135, "symmetry": "A2u (∥ c)", "relative_intensity": 3, "raman_active": false, "kinetic_energy": "Ca 66%, Br 34%"}, {"frequency_cm-1": 144, "symmetry": "Eu (⊥ c)", "relative_intensity": 8, "raman_active": false, "kinetic_energy": "Ca 65%, Br 34%"}, {"frequency_cm-1": 185, "symmetry": "Eg", "relative_intensity": null, "raman_active": true, "kinetic_energy": "Ca 90%"}, {"frequency_cm-1": 227, "symmetry": "A1g", "relative_intensity": null, "raman_active": true, "kinetic_energy": "Ca 88%"}, {"frequency_cm-1": 832, "symmetry": "Eu (⊥ c)", "relative_intensity": 100, "raman_active": false, "kinetic_energy": "H 98%", "motion": "stretches Ca–H"}, {"frequency_cm-1": 927, "symmetry": "B1g", "relative_intensity": null, "raman_active": true, "kinetic_energy": "H 100%", "motion": "stretches Ca–H"}, {"frequency_cm-1": 994, "symmetry": "Eg", "relative_intensity": null, "raman_active": true, "kinetic_energy": "H 100%", "motion": "stretches Ca–H"}, {"frequency_cm-1": 1042, "symmetry": "A2u (∥ c)", "relative_intensity": 44, "raman_active": false, "kinetic_energy": "H 99%", "motion": "stretches Ca–H"}]}, "ground_state": {"method": "r²SCAN+rVV10", "program": "dft", "energy_above_hull_meV_per_atom": 0, "magnetic_order": "none"}, "notes_on_the_results": {"notes": ["The Born charges, as means over directions and each element's atoms, are 2.20 for Ca, −0.95 for H and −1.25 for Br."]}, "run_times": {"this_property": ["r²SCAN+rVV10 finite-difference Γ-point phonons with their ground state (6 atoms, 72 k-points): 17 s on 4 vCPUs (AMD EPYC).", "r²SCAN DFPT permittivity and Born charges with their ground state (6 atoms, 72 k-points, further k-points of its own for the field's response): 12 s on 4 vCPUs (AMD EPYC).", "Together these used 1.9 vCPU-minutes."]}}